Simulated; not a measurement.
{"formula": "Y2FeAlO6", "space_group": "P2_1/c", "property": "band gap and magnetic moments under pressure", "method": {"name": "r²SCAN+U (U = 2.5 eV on Fe), from cells of slightly less and more volume with the shape and atoms relaxed, at 0 K", "program": "dft", "known_error": "In our tests of r²SCAN on nine mostly stiff crystals without moments, the gap's dE/d ln V was on average 1.0 eV from the measured one and its dE/dP 7 meV per GPa, though a soft crystal's error per GPa can be many times that, and those tests say nothing of a magnet's slopes."}, "notes": ["The remaining notes are on the crystal's structure and ground state.", "In our tests on oxides, the gap in r²SCAN with a U missed measured ones by 0.5 eV on average, and was about as often too wide as too narrow.", "r²SCAN+U can choose the wrong magnetic order, or give one to a crystal that really has none."], "caution": "Some of these results are doubtful; see the notes after them.", "structure": {"cell": {"a": 5.236, "b": 5.484, "c": 9.151, "beta": 124.89}, "sites": [["Y", "4e", 0.2339, 0.0634, 0.7498], ["Fe", "2a", 0, 0, 0], ["Al", "2d", 0.5, 0, 0.5], ["O", "4e", 0.1544, 0.1923, 0.4491], ["O", "4e", 0.2566, 0.7065, 0.4466], ["O", "4e", 0.3578, 0.0323, 0.2576]], "relaxed_in": "r²SCAN+U (U = 2.5 eV on Fe)", "starting_structure": "a guess, made by putting other elements into another crystal's structure, and relaxing or resizing it with learned potentials"}, "values": {"gap_slope_with_pressure_meV_per_GPa": -0.3, "gap_slope_with_log_volume_eV": 0.06, "least_direct_gap_slope_with_log_volume_eV": 0.06, "log_moment_slope_with_log_volume": 0.03, "hydrostatic_bulk_modulus_GPa": 203}, "ground_state": {"method": "r²SCAN+U", "program": "dft", "energy_above_hull_meV_per_atom": 16, "band_gap_eV": 2.77, "magnetic_order": "antiferromagnetic"}, "notes_on_the_results": {"notes": ["With 2% less and more volume (steps of 0.02 in ln V), and the shape and atoms relaxed, in the same magnetic order, the pressure changes by +4.24 and −3.89 GPa, which is a bulk modulus of 203 GPa. Each 1% of volume changes a by 0.31%, b by 0.33% and c by 0.35%, and the angles too.", "The r²SCAN+U gap changes by −5 meV when squeezed and by −2 meV when stretched, so dE/d ln V is 0.06 eV and dE/dP is −0.3 meV per GPa. The two sides differ, so that slope is rough.", "The gap stays direct, so the least direct gap has nearly the same slope.", "The integral of the spin density's size, which is 0.50 μB per atom, changes by −0.06% when squeezed and by +0.05% when stretched, so d ln m/d ln V is 0.03.", "A slope of under 1 eV in the volume is within the method's error, so even its sign is unsure."]}, "run_times": {"this_property": ["r²SCAN+U relaxation in a fixed cell, 9 runs (40 atoms, 96 k-points, spin-polarised): from 47 s (1 step) to 1.8 min (4 steps) on 16 vCPUs (AMD EPYC), summing to 12 min.", "r²SCAN+U single point with band energies, 3 runs (40 atoms, 96 k-points, bands at 44 k-points, spin-polarised): 51 to 71 s each on 16 vCPUs (AMD EPYC), summing to 3.1 min.", "Together these used 3.9 vCPU-hours."]}}